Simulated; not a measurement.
{"material": "amorphous Ta₅₁Hf₄₉ oxide", "family": "amorphous high-κ oxides", "design": {"base": "Hf", "second": "Ta", "second_percent": 51, "third": null, "third_percent": 0, "fourth": null, "fourth_percent": 0, "nitrogen": 0}, "nominal_atomic_percent": {"Hf": 15.05, "O": 69.28, "Ta": 15.67}, "method": "One cell of this glass, which learned potentials quenched from the melt and DFT then relaxed. One cell's values scatter about the glass's. Springs kept the hot anions from pairing. So fast a quench leaves more disorder than a real glass has, and the composition may really crystallise or unmix. VASP then calculated the cells in r²SCAN+rVV10 at one k-point, without spin. A cell counts as relaxed if no force is over 0.15 eV/Å. A learned potential proposes how the ions follow a strain or a field, and directions in which it slides are pinned. That can leave one cell's modulus a fifth too high. The moduli are Voigt's averages, an upper bound. Neighbours are counted within 1.32 times the cation's usual distance to its three nearest anions, and their means are over the cations. The mean bond length averages each kind of bond's median. The formation energy is from the elements' crystals and molecules, whose runs had their own cutoff and k-meshes, with no correction. The electrons' responses are plain r²SCAN's. The spectrum is of independent electrons on a finer mesh, with the empty bands raised by HSE06's shift. Tauc's line is fitted where α is 30,000 to 200,000 per cm, and no gap is given where it ends well below the cells' lowest transitions. The index is at 633 nm, from ε∞ in a finite field, with that spectrum's dispersion.", "check_against_measurements": {"summary": "Against measurements on dense films and bulk glasses of oxides and oxynitrides, this method's mean error, and its root-mean-square error in a change, were: density 1% low and 5% (45 cases); Young's modulus 18% low and 21% (29 cases); index 1% high and 3% (34 cases); dielectric constant κ 3% low and 37% (76 cases); Tauc gap 13% low and 23% (31 cases, and 1 with no value). Over amorphous materials of all sorts, they were 1% high and 2% for 50 bond lengths, and 1% high and 13% for 53 coordination numbers. No formation energy or thermal conductivity was compared.", "properties": {"density": {"bar": "met", "least_change_taken_as_resolved": "12%"}, "Young's modulus": {"bar": "missed, with an error in a change of 21% (23% among films), against a bar of 11% and 64% for predicting no change", "least_change_taken_as_resolved": "26%"}, "refractive index": {"bar": "missed, with an error in a change of 4.1% among films, against a bar of 3.5% and 19% for predicting no change", "least_change_taken_as_resolved": "7%"}, "dielectric constant κ": {"bar": "missed, with an error in a change of 37% (45% among films), against a bar of 15% and 90% for predicting no change", "least_change_taken_as_resolved": "57%"}, "Tauc gap": {"bar": "missed, with an error in a change of 23%, against a bar of 9% and 39% for predicting no change", "least_change_taken_as_resolved": "26%"}, "mean bond length": {"bar": "missed, with an error in a change of 2.7% among films, against a bar of 2% and 22% for predicting no change", "least_change_taken_as_resolved": "4%"}, "mean coordination number": {"bar": "missed, with an error in a change of 13% (15% among films), against a bar of 10% and 69% for predicting no change", "least_change_taken_as_resolved": "17%"}}}, "atoms_in_the_cell": {"Hf": 16, "O": 72, "Ta": 16}, "density_g_per_cm3": 8.271, "youngs_modulus_gpa": 105.526, "mean_coordination": 6.062, "mean_bond_length_angstrom": 2.036, "formation_energy_ev_per_atom": -3.346, "bulk_modulus_gpa": 98.042, "shear_modulus_gpa": 39.954, "failures": [], "structure_from_the_learned_potential": {"cubic_cell_side_angstrom": 11.197, "positions_angstrom": {"Hf": [[3.308, 10.333, 6.564], [7.879, 2.7, 4.882], [2.573, 0.551, 9.201], [2.232, 2.623, 0.467], [5.018, 3.281, 9.908], [10.796, 11.006, 10.885], [5.362, 4.728, 6.212], [7.577, 8.475, 2.191], [8.2, 10.112, 5.618], [10.93, 3.816, 6.399], [8.973, 9.237, 8.817], [8.632, 6.111, 5.531], [8.603, 1.549, 8.662], [10.202, 7.235, 11.149], [6.555, 7.312, 10.372], [3.693, 8.108, 8.953]], "O": [[6.791, 9.085, 0.416], [2.214, 6.913, 8.603], [8.097, 4.504, 2.036], [6.554, 6.643, 1.261], [4.968, 6.722, 5.894], [3.123, 7.128, 1.58], [4.449, 5.022, 10.874], [4.358, 0.605, 8.042], [4.591, 8.205, 10.754], [1.441, 0.895, 10.916], [4.375, 2.008, 3.089], [10.783, 8.384, 7.816], [6.396, 8.838, 5.361], [3.272, 9.741, 1.611], [2.571, 4.341, 1.657], [4.108, 10.878, 10.515], [8.282, 8.414, 6.899], [9.48, 0.555, 1.096], [10.27, 9.956, 5.514], [10.142, 2.936, 8.125], [9.916, 7.464, 4.737], [8.885, 11.089, 9.808], [0.899, 3.674, 10.582], [1.353, 9.873, 6.05], [5.797, 2.569, 5.556], [10.859, 0.239, 3.455], [6.853, 4.662, 4.653], [9.828, 5.092, 0.035], [9.258, 7.697, 1.585], [8.526, 7.502, 9.946], [10.411, 9.119, 10.304], [7.493, 6.998, 3.776], [9.31, 11.053, 7.392], [1.214, 7.103, 5.964], [7.147, 6.086, 6.88], [5.412, 4.174, 2.156], [3.683, 3.929, 5.407], [0.669, 3.756, 4.65], [0.812, 4.59, 7.954], [10.798, 6.161, 9.394], [7.801, 2.272, 6.91], [4.245, 2.344, 0.547], [1.046, 8.401, 3.377], [0.269, 0.157, 8.826], [2.002, 0.743, 7.185], [9.162, 2.915, 10.255], [6.854, 8.856, 8.848], [6.777, 10.982, 6.868], [2.631, 9.766, 8.554], [9.179, 4.159, 5.373], [6.681, 2.824, 0.203], [4.457, 0.541, 5.603], [5.557, 8.871, 2.737], [3.181, 2.506, 9.601], [7.265, 1.977, 2.934], [4.811, 6.267, 3.304], [6.564, 1.773, 9.028], [5.387, 6.865, 8.663], [10.984, 1.645, 5.952], [4.616, 8.912, 7.317], [0.915, 7.4, 0.453], [5.203, 3.765, 7.932], [8.313, 9.993, 3.345], [1.05, 2.26, 2.061], [5.848, 0.191, 1.407], [3.557, 9.066, 4.834], [10.197, 5.788, 6.795], [2.104, 1.414, 4.515], [7.133, 5.205, 10.238], [0.607, 9.98, 1.095], [9.662, 2.428, 3.496], [8.326, 0.748, 4.861]], "Ta": [[3.947, 5.479, 1.469], [8.132, 4.159, 0.148], [5.885, 1.345, 7.201], [9.133, 0.586, 2.92], [0.259, 8.443, 5.056], [1.723, 8.596, 1.638], [3.791, 2.137, 4.796], [5.769, 2.008, 1.747], [0.427, 2.093, 3.769], [4.871, 9.889, 0.635], [0.519, 6.765, 7.758], [10.755, 4.217, 9.545], [0.12, 0.032, 6.876], [6.664, 5.488, 2.833], [6.348, 7.892, 7.207], [4.954, 8.027, 4.32]]}}, "structure_relaxed_by_dft": {"cubic_cell_side_angstrom": 11.149, "positions_angstrom": {"Hf": [[3.245, 10.291, 6.48], [7.87, 2.696, 4.87], [2.472, 0.613, 9.048], [2.219, 2.591, 0.447], [4.995, 3.271, 9.864], [10.752, 10.991, 10.851], [5.314, 4.699, 6.178], [7.66, 8.348, 2.199], [8.125, 10.058, 5.577], [10.905, 3.875, 6.362], [8.951, 9.202, 8.757], [8.597, 6.141, 5.637], [8.573, 1.557, 8.624], [10.258, 7.271, 11.086], [6.585, 7.204, 10.319], [3.748, 8.405, 9.129]], "O": [[6.868, 8.974, 0.431], [2.285, 7.144, 8.68], [8.105, 4.347, 2.057], [6.77, 6.512, 1.235], [4.879, 6.706, 5.847], [2.987, 7.041, 1.839], [4.389, 4.96, 10.863], [4.313, 0.643, 8.053], [4.668, 7.884, 10.957], [1.473, 0.843, 10.856], [4.369, 1.929, 3.045], [10.794, 8.371, 7.677], [6.318, 8.807, 5.325], [3.284, 9.699, 1.668], [2.602, 4.226, 1.725], [4.066, 10.258, 10.302], [8.212, 8.324, 6.85], [9.415, 0.562, 1.088], [10.174, 9.921, 5.496], [10.099, 2.994, 8.075], [9.837, 7.425, 4.732], [8.841, 11.04, 9.761], [0.875, 3.64, 10.536], [1.313, 9.908, 5.926], [5.754, 2.561, 5.519], [10.772, 0.26, 3.464], [6.813, 4.614, 4.661], [9.758, 5.143, 0.001], [9.394, 7.703, 1.632], [8.569, 7.469, 9.897], [10.433, 9.121, 10.186], [7.445, 6.942, 3.789], [9.24, 11.014, 7.352], [1.272, 7.02, 5.939], [7.013, 6.041, 6.898], [5.396, 4.119, 2.121], [3.642, 3.938, 5.328], [0.666, 3.781, 4.597], [0.88, 4.642, 7.908], [10.887, 6.192, 9.392], [7.759, 2.283, 6.882], [4.227, 2.223, 0.475], [0.957, 8.396, 3.413], [0.221, 0.298, 8.748], [1.964, 0.831, 7.06], [9.132, 2.926, 10.22], [6.836, 8.809, 8.837], [6.732, 10.93, 6.868], [2.475, 9.812, 8.37], [9.144, 4.19, 5.37], [6.643, 2.829, 0.187], [4.423, 0.565, 5.603], [5.559, 8.768, 2.648], [3.121, 2.535, 9.549], [7.218, 1.873, 2.915], [4.868, 6.191, 3.248], [6.548, 1.767, 9.0], [5.281, 6.926, 8.676], [10.872, 1.701, 5.891], [4.581, 8.964, 7.335], [1.041, 7.496, 0.348], [5.153, 3.697, 7.875], [8.237, 9.933, 3.354], [0.927, 2.256, 1.973], [5.819, 0.144, 1.244], [3.535, 9.028, 4.776], [10.142, 5.805, 6.864], [2.068, 1.411, 4.416], [7.066, 5.135, 10.092], [0.554, 9.977, 1.145], [9.57, 2.438, 3.489], [8.279, 0.738, 4.865]], "Ta": [[3.905, 5.448, 1.505], [8.097, 4.165, 0.136], [5.838, 1.353, 7.17], [9.034, 0.576, 2.909], [0.231, 8.386, 5.112], [1.708, 8.614, 1.699], [3.749, 2.137, 4.748], [5.738, 1.951, 1.695], [0.381, 2.116, 3.716], [4.939, 9.646, 0.722], [0.682, 6.784, 7.773], [10.717, 4.254, 9.496], [0.065, 0.08, 6.789], [6.697, 5.381, 2.841], [6.247, 7.866, 7.205], [4.922, 7.961, 4.278]]}}, "run_times": ["melt and quench on the learned potential PET-MAD-S 1.6 (with VASP's single points, to correct its pressure), 4 runs (101 atoms): 5,577 to 7,570 s each on 4 vCPUs (AMD EPYC, Intel Xeon).", "r²SCAN+rVV10 relaxation in VASP, 6 runs (101 to 104 atoms): 450 to 1,852 s each on 16 vCPUs (AMD EPYC, Intel Xeon).", "r²SCAN response to a field in VASP, 4 runs (101 to 104 atoms): 1,215 to 2,492 s each on 16 vCPUs (AMD EPYC, Intel Xeon).", "r²SCAN+rVV10 force constants in VASP, 4 runs (101 to 104 atoms): 566 to 776 s each on 16 vCPUs (AMD EPYC).", "r²SCAN+rVV10 elastic constants in VASP, 6 runs (101 to 104 atoms): 996 to 1,447 s each on 16 vCPUs (AMD EPYC, Intel Xeon).", "HSE06 levels in VASP, 4 runs (101 to 104 atoms): 180 to 240 s each on 16 vCPUs (Intel Xeon).", "r²SCAN optical spectrum in VASP, 4 runs (101 to 104 atoms): 741 to 923 s each on 16 vCPUs (AMD EPYC, Intel Xeon).", "melt and quench on the learned potential PET-MAD-S 1.6, 2 runs (104 atoms): 3,476 to 3,808 s each on 4 vCPUs (Intel Xeon)."]}